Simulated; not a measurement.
{"formula": "CsHg2VCl8", "space_group": "P-1", "property": "band gap", "method": {"name": "HSE06, without phonons or spin–orbit coupling, but for the values that name the coupling", "program": "dft", "known_error": "In our tests on 44 magnetic insulators of 3d metals, HSE06 missed the measured gap, mostly an edge of absorption, by 0.7 eV on average, and was usually too wide."}, "notes": ["Whether the gap is direct is judged in the zone of the magnetic cell, which is twice as large as the crystal's primitive cell and folds its bands.", "Excitations within a partly filled d shell can absorb light far below this gap.", "That is with the moments along c, and is only an estimate, since a magnet's band edges may be other states in the two methods.", "The remaining notes are on the crystal's structure and ground state.", "r²SCAN+rVV10 can choose the wrong magnetic order, or give one to a crystal that really has none."], "caution": "The crystal's structure or ground state is in some doubt; see the notes after the results.", "structure": {"cell": {"a": 6.389, "b": 6.755, "c": 8.061, "alpha": 79.4, "beta": 83.34, "gamma": 86.97}, "sites": [["Cs", "1a", 0, 0, 0], ["Hg", "2i", 0.5018, 0.5318, 0.2354], ["V", "1g", 0, 0.5, 0.5], ["Cl", "2i", 0.0736, 0.5455, 0.7735], ["Cl", "2i", 0.1825, 0.7896, 0.3773], ["Cl", "2i", 0.3246, 0.2948, 0.4769], ["Cl", "2i", 0.4724, 0.2347, 1.0358]], "relaxed_in": "r²SCAN+rVV10", "starting_structure": "a calculated one from the Alexandria database"}, "values": {"band_gap_eV": 3.01, "gap_type": "direct", "least_direct_gap_eV": 3.01, "band_gap_with_spin_orbit_eV": 3.01}, "ground_state": {"method": "r²SCAN+rVV10", "program": "dft", "energy_above_hull_meV_per_atom": 39, "band_gap_eV": 1.07, "band_gap_with_spin_orbit_eV": 1.07, "magnetic_order": "antiferromagnetic"}, "notes_on_the_results": {"notes": ["Spin–orbit coupling doesn't change the gap in r²SCAN+rVV10 on this structure, and so is taken not to change HSE06's.", "The remaining notes are on the crystal's structure and ground state.", "The crystal's relaxation moved far from the starting structure."]}, "run_times": {"this_property": ["HSE06 single point with band energies (24 atoms, 12 k-points, bands at 6 k-points, spin-polarised): 65 s on 32 vCPUs (Intel Xeon)."]}}